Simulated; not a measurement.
{"formula": "HgSe", "space_group": "F-43m", "property": "the optical frequencies, with the atoms that move in each", "method": {"name": "lattice dynamics at Γ, starting from the crystal as relaxed in BLYP", "program": "our DFT code", "run_in": "BLYP", "as_run": ["Our DFT code calculated the vibrations at Γ by perturbation theory in BLYP, for the relaxed crystal."], "in_general": "The harmonic frequencies at the zone centre of the primitive cell are calculated in the ground state's own method and magnetic order, for a metal or an insulator. They leave out the longitudinal shift, anharmonicity and the rest of the zone, so they can't show that a crystal is stable. Against 15 or more crystals' measurements, r²SCAN's and HSE06's highest frequency was typically 2 or 3% off, more if soft. Our DFT code gives the force constants, or VASP the forces on displaced atoms, from which our own scripts take them. The scripts impose the crystal's symmetry and the acoustic sum rule, and find the modes."}, "notes": ["Our DFT code calculated the vibrations at Γ by perturbation theory in BLYP, for the relaxed crystal."], "structure": {"cell": {"a": 6.417}, "sites": [["Hg", "4a", 0, 0, 0], ["Se", "4c", 0.25, 0.25, 0.25]], "relaxed_in": "BLYP", "starting_structure": "a measured one from the Crystallography Open Database"}, "values": {"lowest_optical_vibration_at_Γ_in_cm⁻¹": 96, "highest_vibration_at_Γ_without_the_longitudinal_shift_in_cm⁻¹": 96}, "notes_on_the_results": {"notes": ["Optical vibrations at Γ in cm⁻¹: 96 (×3). Its kinetic energy is 72% Se and 28% Hg.", "Each element's frequency in cm⁻¹, if one of its atoms moved in every primitive cell, all in step, with the other atoms held, as a root mean square over sites and directions: Hg 51 and Se 82. The root mean square of all the frequencies at Γ, with the three acoustic ones as zero, is 68 cm⁻¹."]}, "run_times": {"this_calculation": ["Our DFT code, BLYP DFPT Γ-point phonons with their ground state (2 atoms, 15×15×15 k-mesh): 29 s on 4 vCPUs (Intel Xeon)."]}}